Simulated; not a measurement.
{"material": "amorphous Ti₀.₇Be₀.₃O₁.₇ on Si", "family": "amorphous insulators on silicon, germanium and other cubic channels", "design": {"channel": "Si", "host": "Ti", "guest": "Be", "share": 0.3, "nitrogen": 0}, "what": "band alignment of amorphous Ti₀.₇Be₀.₃O₁.₇ and Si(001), as the mean of 10 stacks", "method": "A stack is periodic, with two abrupt interfaces on Si(001), and has no native oxide, interlayer or hydrogen. No fixed charge is added. The insulator has just enough extra anions to take the electrons of the faces' cut bonds. The insulator was melted and quenched between the faces by the learned potential PET-MAD, with every mass set to 25 u, under restraints that keep the channel whole, its back bonds free of anions, the anions apart and the film unpolarised. Then r²SCAN relaxed it for up to about eight steps at one k-point, with the channel's inner planes held, and lined up the two sides by the potentials at their atoms. The insulator's edges are medians over 6 cells of the glass alone, which PET-MAD quenched and r²SCAN relaxed. They are from PBE0 with 1/ε∞ of exact exchange, in one snapshot of PET-MAD's zero-point and 300 K vibrations. The channel's edges are HSE06's at r²SCAN's lattice, with the valence edge raised as spin–orbit coupling raises r²SCAN's. The code is our DFT code, but for the channel's lattice and spin–orbit shift and the glass's ε∞, which are VASP's. VASP is version 6.6.1, in our patched build r9 for the channel, and our patched build r10 for the permittivity. Stacks and cells of the glass are tested by their structures, with limits of our own, and those that fail are left out of the means. A stack fails if no chain of bonds leads through its insulator, if it holds a molecule of N₂, or if it partly crystallised. A cell of the glass fails for either of the last two reasons, and also counts as partly crystallised if neighbouring cations' bond-order vectors q₆ overlap by over 0.5 on average. One with a bond between two anions is also run in r²SCAN on 2×2×2 k-points, and fails unless it has a gap of at least 0.5 eV there. Any that fail several tests are counted under only one. The method's own check against measurements was made without these tests. In 1 of the 6 cells of the glass that count, the relaxation stopped with a force of over 0.1 eV/Å left. The largest is 0.37 eV/Å. In 3 of the 6 cells of the glass that count, the conduction edge passes over a different number of empty levels in the snapshot than at rest, so its shift with the vibrations is partly a change of level. PET-MAD gives forces in two ways, as the gradient of its energy and by a quicker direct prediction, which needn't agree with it. The glass alone was quenched with the gradient. The stacks, and the glasses in the method's own check against measurements, were quenched with the direct forces. On average, the middles of the stacks' films are 101% as dense as the glass. The optical permittivity is from r²SCAN in VASP.", "check_against_measurements": {"summary": "This method failed its check, against internal photoemission from one group on 12 channels and photoemission from seven groups on silicon. Between channels, a change in the insulator's conduction edge over the channel's valence edge was 0.68 eV off (root mean square), where 0.5 was allowed and predicting no change gives 0.70. A change of insulator was 0.69 eV off for electrons, against 0.64, and 0.87 for holes, against 0.92. Without silica, both were about twice as far off as predicting no change. Against internal photoemission, the conduction edges of insulators other than silica lay 0.5 eV too low on silicon, on average, and 0.5 eV too high on germanium. Barriers for holes were 0.7 eV too high on average, and Al₂O₃'s and HfO₂'s on silicon 0.9 to 2.3 eV too high. Nine of the alloy channels weren't compared, SiGe among them. The channel's gap, which the barrier for electrons subtracts, is unchecked, as are the density, the permittivity and the bonds.", "properties": {}}, "caveats": ["The potential feels no long-range field, and it sets where the ions near the interface end up, and so the interface's dipole. Melting eight pairs again in r²SCAN moved their mean barriers by up to 0.7 eV, and the standard errors leave that out.", "A stack has a gap if r²SCAN gives it over 0.3 eV at its one k-point. The others are averaged in, and the mean is unsound if they are the majority.", "By our own rule, a cell is partly crystallised if its cations' strongest Bragg peak is over half a perfect crystal's. Glassy ones have 0.15 to 0.4 of it, and some lie between.", "The hybrid's gaps of these glasses can miss those of real films by about 2 eV either way. Silica's is 9.9 eV against a measured 8.9 (Afanas'ev and Stesmans, 2000)."], "against_photoemission": "This very pair wasn't compared. In the check's TiO₂ on Si, the barrier for holes is 1.13 eV above one group's measured value. This design may miss by another amount.", "percent_of_stacks_with_a_gap": 20.0, "channel_gap_ev": 1.117, "values": {"electron_barrier_ev": null, "hole_barrier_ev": null, "insulator_gap_ev": 5.058, "density_g_cm3": 3.078, "optical_permittivity": 4.056}, "standard_errors_of_sampling": {"electron_barrier_ev": 0.087, "hole_barrier_ev": 0.072, "insulator_gap_ev": 0.108, "density_g_cm3": 0.075, "optical_permittivity": 0.13}, "standard_deviation_between_stacks_ev": 0.164, "with_the_glass_edges_from": {"r2scan": {"electron_barrier_ev": null, "hole_barrier_ev": null}, "hse06": {"electron_barrier_ev": null, "hole_barrier_ev": null}, "dielectric_dependent_pbe0_at_rest": {"electron_barrier_ev": null, "hole_barrier_ev": null}}, "tests_of_the_structures": {"stacks": {"calculated": 10, "passed": 10}, "cells_of_the_glass": {"calculated": 6, "passed": 6}}, "definitions": "The barrier for holes is the channel's valence edge less the insulator's, and that for electrons is the insulator's conduction edge less the channel's. By our own rule, the glass's valence edge passes over one filled level for every 20 anions, which in oxides usually puts it 0.2 to 0.7 eV under the highest, and with nitrogen can put it further. Its conduction edge passes over up to as many empty levels that are spread over fewer than ten atoms.", "notes_on_the_results": {"why_null": "Most of this design's stacks have no gap, so charge can cross their interfaces and pin the line-up. The mean barriers are left null, as are those of each stack with no gap."}, "run_times": ["r²SCAN and HSE06 on the channel's crystal in our DFT code (8 atoms): 26 s on 16 vCPUs (Intel Xeon).", "melt and quench of the insulator on the channel with PET-MAD, 10 runs (228 atoms): 713 to 1,749 s each on 16 vCPUs (AMD EPYC, Intel Xeon).", "r²SCAN relaxation of the stack in our DFT code, 10 runs (228 atoms): 120 to 302 s each on 16 vCPUs (AMD EPYC, Intel Xeon).", "melt, quench and vibrations of the glass with PET-MAD, on its energy's gradient, 6 runs (108 atoms): 2,911 to 4,713 s each on 4 vCPUs (AMD EPYC).", "r²SCAN relaxation of the glass in our DFT code, 6 runs (108 atoms): 158 to 647 s each on 16 vCPUs (AMD EPYC, Intel Xeon).", "levels of the glass in our DFT code, once with HSE06 and twice with dielectric-dependent PBE0, 6 runs (108 atoms): 266 to 341 s each on 16 vCPUs (AMD EPYC)."]}